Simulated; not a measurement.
{"formula": "K2NaInAs2", "space_group": "Ibam", "property": "Raman spectrum", "method": {"name": "harmonic modes at Γ, from force constants by displacements in r²SCAN+rVV10, and Born charges and Raman tensors by perturbation theory in r²SCAN, with Placzek's formula for a powder's areas at 532 nm and 300 K, off resonance", "program": "The DFT code, with our own scripts for the modes, their symmetries and their areas", "known_error": "In our tests on 40 insulators, half of 110 measured Raman lines were met within 1.4%, and nine in ten within 7%; the line of largest area was the one that is measured strongest in 8 of 10 crystals (whose spectra we took from memory), and no efficiency was set against a measured one."}, "notes": ["Strongest means of largest area. Widths aren't calculated, and a narrow line may stand taller.", "Only a few kinds of bond are examined in naming a mode's motion, so it may also stretch others.", "The remaining notes are on the crystal's structure and ground state.", "A real form can lie above another if it is made at high pressure or temperature. DFT can also misrank two forms, as r²SCAN puts rutile above anatase, and hcp Co above bcc.", "The gap in r²SCAN+rVV10 is typically 20 to 30% too narrow, by our tests."], "caution": "Some of these results are doubtful; see the notes after them.", "structure": {"cell": {"a": 6.72, "b": 15.215, "c": 6.738}, "sites": [["K", "8j", 0.2385, 0.175, 0], ["Na", "4a", 0, 0, 0.25], ["In", "4b", 0.5, 0, 0.25], ["As", "8j", 0.2192, 0.398, 0]], "relaxed_in": "r²SCAN+rVV10", "starting_structure": "a measured one from the Crystallography Open Database"}, "values": {"lines_allowed_by_symmetry": 18, "strongest_line_cm-1": 168, "strongest_line_percent_of_area": 50, "strongest_line_efficiency_1e-9_per_cm_per_sr": 1200, "total_efficiency_1e-9_per_cm_per_sr": 2500, "lines": [{"frequency_cm-1": 73, "symmetry": "B2g", "area_percent_of_strongest": "<1", "kinetic_energy_and_motion": "In 53%, As 24%, K 17%"}, {"frequency_cm-1": 76, "symmetry": "B1g", "area_percent_of_strongest": "<1", "kinetic_energy_and_motion": "As 55%, K 37%"}, {"frequency_cm-1": 84, "symmetry": "B3g", "area_percent_of_strongest": "<1", "kinetic_energy_and_motion": "In 70%, As 27%"}, {"frequency_cm-1": 86, "symmetry": "Ag", "area_percent_of_strongest": 7, "kinetic_energy_and_motion": "K 92%"}, {"frequency_cm-1": 90, "symmetry": "B3g", "area_percent_of_strongest": 17, "kinetic_energy_and_motion": "K 93%"}, {"frequency_cm-1": 94, "symmetry": "B1g", "area_percent_of_strongest": 5, "kinetic_energy_and_motion": "K 72%, As 23%"}, {"frequency_cm-1": 110, "symmetry": "B1g", "area_percent_of_strongest": 1, "kinetic_energy_and_motion": "As 36%, In 32%, K 28%"}, {"frequency_cm-1": 110, "symmetry": "B2g", "area_percent_of_strongest": "<1", "kinetic_energy_and_motion": "K 75%"}, {"frequency_cm-1": 123, "symmetry": "Ag", "area_percent_of_strongest": 15, "kinetic_energy_and_motion": "As 66%, K 34%"}, {"frequency_cm-1": 130, "symmetry": "Ag", "area_percent_of_strongest": 21, "kinetic_energy_and_motion": "K 73%, As 27%"}, {"frequency_cm-1": 133, "symmetry": "B3g", "area_percent_of_strongest": 5, "kinetic_energy_and_motion": "As 56%, In 21%, Na 21%; stretches In–As"}, {"frequency_cm-1": 139, "symmetry": "B1g", "area_percent_of_strongest": 2, "kinetic_energy_and_motion": "K 57%, As 38%"}, {"frequency_cm-1": 144, "symmetry": "B2g", "area_percent_of_strongest": 10, "kinetic_energy_and_motion": "As 37%, Na 35%, In 25%; stretches In–As"}, {"frequency_cm-1": 168, "symmetry": "Ag", "area_percent_of_strongest": 100, "kinetic_energy_and_motion": "As 98%; stretches In–As"}, {"frequency_cm-1": 173, "symmetry": "B2g", "area_percent_of_strongest": "<1", "kinetic_energy_and_motion": "Na 56%, As 32%"}, {"frequency_cm-1": 192, "symmetry": "B1g", "area_percent_of_strongest": 12, "kinetic_energy_and_motion": "In 48%, As 44%; stretches In–As"}, {"frequency_cm-1": 202, "symmetry": "B3g", "area_percent_of_strongest": 3, "kinetic_energy_and_motion": "Na 79%"}, {"frequency_cm-1": 212, "symmetry": "B1g", "area_percent_of_strongest": "<1", "kinetic_energy_and_motion": "Na 87%"}], "optical_modes_by_where_symmetry_allows_them": {"Raman": "4Ag + 6B1g + 4B2g + 4B3g", "infrared": "3B1u + 5B2u + 5B3u", "neither Raman nor infrared": "2Au"}, "mean_electronic_permittivity": 6.56}, "ground_state": {"method": "r²SCAN+rVV10", "program": "dft", "energy_above_hull_meV_per_atom": 9, "magnetic_order": "none"}, "notes_on_the_results": {"notes": ["In the vibration at 168 cm⁻¹, with the largest move of an atom taken as 0.1 Å, the first-order changes of length include +0.08 Å for In–As (2.72 Å long) and −0.10 to +0.06 Å for K–As (3.40 to 3.66 Å long, and changing most at 3.66).", "With a least direct gap of only 1.18 eV in r²SCAN+rVV10, the Raman strengths are rough, and in our test a gap of 1.2 eV gave ZnO the wrong strongest line. They grow fast as a gap narrows, so any error in the gap shows in them, and a laser of 2.33 eV that is near the real gap, or above it, gives other strengths, by resonance.", "A separate calculation of its harmonic spectrum, by frozen waves, found no imaginary mode at its own wavevectors.", "The remaining notes are on the crystal's structure and ground state.", "The crystal lies 9 meV per atom above another structure of this formula, one built by analogy with a form of K₂LiInAs₂, in space group Cmce."]}, "run_times": {"this_property": ["r²SCAN+rVV10 finite-difference Γ-point phonons with their ground state (12 atoms, 64 k-points): 78 s on 16 vCPUs (AMD EPYC).", "r²SCAN DFPT permittivity and Born charges with their ground state (12 atoms, 64 k-points, 432-point k-mesh for the density and further k-points of its own for the field's response): 2.0 min on 16 vCPUs (AMD EPYC).", "r²SCAN DFPT Raman tensors and χ⁽²⁾ with their ground state (12 atoms, 4×4×4 k-mesh, 8×8×8 k-mesh for the density and further k-points of its own for the field's response): 17 min on 16 vCPUs (Intel Xeon).", "Together these used 5.5 vCPU-hours."]}}